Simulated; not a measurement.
{"material": "amorphous Al₄₇B₂₉Ti₂₄ oxide", "family": "silicate glasses and oxynitrides", "design": {"base": "Al", "second": "Ti", "second_percent": 24, "third": "B", "third_percent": 29, "fourth": null, "fourth_percent": 0, "nitrogen": 0}, "nominal_atomic_percent": {"Al": 17.94, "B": 11.07, "O": 61.83, "Ti": 9.16}, "method": "One cell of this glass, which learned potentials quenched from the melt and DFT then relaxed. One cell's values scatter about the glass's. Springs kept the hot anions from pairing. So fast a quench leaves more disorder than a real glass has, and the composition may really crystallise or unmix. VASP then calculated the cells in r²SCAN+rVV10 at one k-point, without spin. A cell counts as relaxed if no force is over 0.15 eV/Å. A learned potential proposes how the ions follow a strain or a field, and directions in which it slides are pinned. That can leave one cell's modulus a fifth too high. The moduli are Voigt's averages, an upper bound. Neighbours are counted within 1.32 times the cation's usual distance to its three nearest anions, and their means are over the cations. The mean bond length averages each kind of bond's median. The formation energy is from the elements' crystals and molecules, whose runs had their own cutoff and k-meshes, with no correction. The electrons' responses are plain r²SCAN's. The spectrum is of independent electrons on a finer mesh, with the empty bands raised by HSE06's shift. Tauc's line is fitted where α is 30,000 to 200,000 per cm, and no gap is given where it ends well below the cells' lowest transitions. The index is at 633 nm, from ε∞ in a finite field, with that spectrum's dispersion.", "check_against_measurements": {"summary": "Against measurements on dense films and bulk glasses of oxides and oxynitrides, this method's mean error, and its root-mean-square error in a change, were: density 1% low and 5% (45 cases); Young's modulus 18% low and 21% (29 cases); index 1% high and 3% (34 cases); dielectric constant κ 3% low and 37% (76 cases); Tauc gap 13% low and 23% (31 cases, and 1 with no value). Over amorphous materials of all sorts, they were 1% high and 2% for 50 bond lengths, and 1% high and 13% for 53 coordination numbers. No formation energy or thermal conductivity was compared.", "properties": {"density": {"bar": "met", "least_change_taken_as_resolved": "12%"}, "Young's modulus": {"bar": "missed, with an error in a change of 21% (23% among films), against a bar of 11% and 64% for predicting no change", "least_change_taken_as_resolved": "26%"}, "refractive index": {"bar": "missed, with an error in a change of 4.1% among films, against a bar of 3.5% and 19% for predicting no change", "least_change_taken_as_resolved": "7%"}, "dielectric constant κ": {"bar": "missed, with an error in a change of 37% (45% among films), against a bar of 15% and 90% for predicting no change", "least_change_taken_as_resolved": "57%"}, "Tauc gap": {"bar": "missed, with an error in a change of 23%, against a bar of 9% and 39% for predicting no change", "least_change_taken_as_resolved": "26%"}, "mean bond length": {"bar": "missed, with an error in a change of 2.7% among films, against a bar of 2% and 22% for predicting no change", "least_change_taken_as_resolved": "4%"}, "mean coordination number": {"bar": "missed, with an error in a change of 13% (15% among films), against a bar of 10% and 69% for predicting no change", "least_change_taken_as_resolved": "17%"}}}, "atoms_in_the_cell": {"Al": 17, "B": 11, "O": 60, "Ti": 9}, "density_g_per_cm3": 3.179, "youngs_modulus_gpa": 134.472, "mean_coordination": 4.622, "mean_bond_length_angstrom": 1.776, "formation_energy_ev_per_atom": -3.028, "static_dielectric_constant": 11.288, "refractive_index": 1.845, "tauc_gap_ev": 4.326, "bulk_modulus_gpa": 106.515, "shear_modulus_gpa": 52.138, "electronic_dielectric_constant": 3.3, "hse06_gap_between_levels_at_gamma_ev": 4.462, "failures": [], "structure_from_the_learned_potential": {"cubic_cell_side_angstrom": 10.09, "positions_angstrom": {"Al": [[0.294, 1.927, 1.115], [5.965, 7.804, 2.187], [6.123, 0.47, 5.331], [4.986, 4.676, 1.916], [1.454, 7.502, 1.597], [3.331, 5.634, 3.824], [2.162, 3.259, 2.577], [0.192, 0.431, 3.485], [3.98, 6.349, 7.744], [6.08, 5.976, 9.87], [7.272, 9.392, 0.459], [9.018, 8.054, 2.997], [2.875, 0.88, 3.763], [3.662, 3.324, 5.47], [1.342, 4.701, 6.512], [9.192, 7.014, 0.046], [2.065, 9.944, 9.242]], "B": [[0.032, 9.747, 0.506], [8.462, 9.135, 5.482], [2.994, 2.564, 7.731], [4.615, 8.458, 9.773], [10.02, 3.208, 4.174], [4.472, 3.996, 9.088], [4.376, 9.198, 3.818], [6.056, 4.737, 4.593], [8.611, 4.297, 0.433], [1.664, 7.891, 4.038], [6.029, 6.697, 6.232]], "O": [[7.55, 8.509, 2.109], [0.053, 5.955, 6.171], [7.322, 4.535, 0.039], [3.219, 4.631, 2.347], [5.362, 2.789, 9.085], [5.871, 6.21, 1.562], [3.069, 3.629, 8.763], [0.787, 3.915, 3.444], [4.645, 4.74, 0.162], [9.602, 5.158, 0.126], [6.052, 3.203, 1.86], [8.954, 9.483, 4.245], [7.961, 2.446, 8.685], [9.812, 7.127, 1.684], [6.94, 9.528, 8.72], [0.546, 0.826, 9.82], [3.423, 9.548, 2.915], [3.348, 2.547, 3.919], [0.869, 8.673, 3.2], [7.493, 7.095, 9.653], [0.401, 4.059, 8.055], [1.597, 1.496, 2.479], [9.335, 2.087, 3.691], [1.913, 6.194, 0.401], [9.24, 8.605, 6.487], [8.771, 6.674, 4.087], [5.068, 5.188, 3.68], [7.338, 4.113, 4.024], [2.477, 1.326, 8.198], [2.047, 2.897, 6.546], [9.662, 0.307, 1.768], [2.75, 4.89, 5.294], [7.104, 1.009, 0.979], [9.731, 1.374, 6.868], [5.5, 8.755, 0.727], [4.203, 2.46, 6.948], [4.766, 7.192, 9.164], [1.464, 0.619, 4.864], [6.617, 1.294, 3.847], [9.833, 7.235, 8.488], [6.615, 1.626, 6.534], [4.446, 0.039, 4.884], [5.187, 8.144, 3.684], [1.727, 7.868, 5.348], [3.652, 9.276, 9.412], [5.416, 3.828, 5.484], [6.634, 5.915, 5.257], [7.153, 9.234, 5.781], [7.724, 4.214, 6.839], [8.803, 3.058, 1.105], [1.293, 8.932, 0.523], [6.922, 7.031, 7.192], [4.702, 6.914, 6.26], [9.02, 9.008, 10.042], [9.753, 3.683, 5.447], [1.403, 3.347, 0.836], [2.356, 6.986, 3.19], [2.202, 6.089, 7.638], [1.452, 9.282, 7.641], [5.013, 4.878, 8.022]], "Ti": [[8.574, 5.394, 5.26], [6.1, 3.124, 7.209], [0.798, 7.554, 7.046], [1.429, 4.714, 9.686], [1.293, 0.88, 6.707], [6.845, 2.526, 0.103], [7.928, 8.282, 8.036], [9.071, 3.055, 7.397], [7.41, 2.512, 2.972]]}}, "structure_relaxed_by_dft": {"cubic_cell_side_angstrom": 10.093, "positions_angstrom": {"Al": [[0.234, 1.894, 1.116], [5.976, 7.782, 2.225], [6.123, 0.454, 5.352], [4.973, 4.633, 1.901], [1.43, 7.485, 1.568], [3.235, 5.558, 3.738], [2.13, 3.206, 2.542], [0.17, 0.446, 3.49], [4.054, 6.425, 7.753], [6.096, 5.963, 9.918], [7.255, 9.339, 0.437], [9.023, 8.057, 2.991], [2.86, 0.86, 3.79], [3.616, 3.321, 5.464], [1.257, 4.688, 6.425], [9.205, 6.932, 0.01], [2.071, 9.959, 9.26]], "B": [[0.006, 9.733, 0.489], [8.492, 9.178, 5.496], [2.959, 2.578, 7.732], [4.609, 8.456, 9.816], [10.018, 3.276, 4.202], [4.473, 4.02, 9.061], [4.368, 9.195, 3.84], [5.994, 4.729, 4.567], [8.591, 4.259, 0.477], [1.662, 7.894, 4.013], [6.222, 6.751, 6.231]], "O": [[7.557, 8.484, 2.091], [0.069, 6.066, 6.206], [7.308, 4.514, 0.085], [3.182, 4.568, 2.259], [5.369, 2.801, 9.044], [5.881, 6.183, 1.598], [3.055, 3.655, 8.759], [0.803, 3.92, 3.433], [4.671, 4.736, 0.145], [9.595, 5.095, 0.133], [6.027, 3.155, 1.861], [8.951, 9.505, 4.237], [8.046, 2.465, 8.779], [9.79, 7.115, 1.656], [6.925, 9.396, 8.681], [0.516, 0.814, 9.815], [3.385, 9.517, 2.948], [3.309, 2.539, 3.908], [0.835, 8.66, 3.189], [7.512, 7.027, 9.585], [0.417, 4.129, 8.042], [1.547, 1.464, 2.49], [9.33, 2.129, 3.768], [1.879, 6.173, 0.378], [9.324, 8.745, 6.508], [8.757, 6.714, 4.126], [4.975, 5.133, 3.655], [7.275, 4.115, 4.014], [2.44, 1.351, 8.221], [2.009, 2.905, 6.538], [9.622, 0.289, 1.767], [2.72, 4.904, 5.277], [7.049, 0.949, 0.891], [9.715, 1.438, 6.854], [5.5, 8.733, 0.766], [4.159, 2.46, 6.941], [4.762, 7.177, 9.241], [1.443, 0.61, 4.878], [6.634, 1.286, 3.877], [9.897, 7.259, 8.497], [6.588, 1.588, 6.591], [4.434, 0.061, 4.891], [5.193, 8.149, 3.71], [1.786, 7.896, 5.322], [3.662, 9.297, 9.448], [5.368, 3.818, 5.474], [6.539, 5.925, 5.17], [7.17, 9.221, 5.783], [7.673, 4.16, 6.827], [8.771, 3.031, 1.182], [1.277, 8.926, 0.514], [7.427, 6.881, 6.91], [4.99, 7.171, 6.504], [8.996, 8.999, 10.006], [9.788, 3.823, 5.47], [1.361, 3.287, 0.815], [2.325, 6.962, 3.147], [2.282, 6.222, 7.589], [1.491, 9.312, 7.65], [5.0, 4.9, 7.987]], "Ti": [[8.503, 5.566, 5.42], [6.048, 3.122, 7.173], [0.928, 7.56, 7.057], [1.426, 4.665, 9.691], [1.268, 0.885, 6.715], [6.8, 2.499, 0.126], [8.076, 8.289, 8.021], [9.052, 3.078, 7.447], [7.417, 2.552, 3.038]]}}, "run_times": ["melt and quench on the learned potential PET-MAD-S 1.6 (with VASP's single points, to correct its pressure), 6 runs (97 to 102 atoms): 7,481 to 9,728 s each on 4 vCPUs (AMD EPYC).", "r²SCAN+rVV10 relaxation in VASP, 6 runs (97 to 102 atoms): 262 to 1,343 s each on 16 vCPUs (AMD EPYC).", "r²SCAN response to a field in VASP, 4 runs (97 to 102 atoms): 789 to 1,622 s each on 16 vCPUs (AMD EPYC, Intel Xeon).", "r²SCAN response to a field in VASP (again, by damped steps, as the Born charges had missed their sum rule) (97 atoms): 1,336 s on 16 vCPUs (AMD EPYC).", "r²SCAN+rVV10 force constants in VASP, 4 runs (97 to 102 atoms): 421 to 780 s each on 16 vCPUs (AMD EPYC).", "r²SCAN+rVV10 elastic constants in VASP, 5 runs (97 to 102 atoms): 636 to 1,580 s each on 16 vCPUs (AMD EPYC, Intel Xeon).", "HSE06 levels in VASP, 4 runs (97 to 102 atoms): 123 to 207 s each on 16 vCPUs (AMD EPYC).", "r²SCAN optical spectrum in VASP, 4 runs (97 to 102 atoms): 480 to 711 s each on 16 vCPUs (AMD EPYC).", "r²SCAN+rVV10 elastic constants in VASP, with no result: 1,487 s on 16 vCPUs (AMD EPYC)."]}